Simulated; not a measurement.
{"formula": "CuCdAlS3", "space_group": "Cm", "property": "lattice thermal conductivity", "of": {"temperature_K": 300}, "method": {"name": "the phonons' Boltzmann equation with three-phonon, four-phonon and isotope scattering, and wave-like tunnelling between branches, on forces from r²SCAN", "program": "The DFT code, phono3py 4.13 and FourPhonon 1.3, with our own scripts for the force constants", "known_error": "In our test of r²SCAN near 300 K on 44 crystals that are bonded in three dimensions, it lay typically 13% above single crystals' measured values and 50% above polycrystals', and one in ten was off by a factor of 2."}, "notes": ["The crystal is taken as perfectly ordered, and any mixing of its elements on one kind of site, as in a solid solution, would usually lower the conductivity, and greatly if their masses differ widely.", "The conductivity is a mean over directions, for the perfect lattice as it is at 0 K, whether or not that survives to this temperature.", "The force constants were fitted to the forces in 244 randomly displaced supercells, with Born charges found by perturbation theory with r²SCAN.", "The strongest bonds set the cubic forces' share, which says little of a loosely held atom.", "The carriers' medians are weighted by the heat that each mode carries, and that of the free path needn't be the product of the other two. These medians follow whichever modes still carry the heat, so more scattering can raise them.", "Branches are counted from the lowest at each wavevector.", "The phonons' mesh has 2,210 wavevectors, and a listed mode's share of the heat is that of all its equivalent wavevectors together. The modes nearest Γ also stand for the longer waves that the mesh misses, so their shares, and those of the lowest frequencies, depend on the mesh. The four-phonon rates are sampled at random, so the lifetime and share of a mode that is scattered mostly that way can be far off.", "Tunnelling between branches is in the conductivity, and is left out of the shares of the heat and of the medians.", "The grains' walls are taken to scatter every phonon. The values by axis within one grain have the bulk crystal's tunnelling.", "An element's sites are numbered in the order in which the structure lists them.", "Wavevectors q are in the reciprocal axes of the conventional cell.", "The remaining notes are on the crystal's structure and ground state.", "r²SCAN puts Cu's and Ag's filled d levels too high, so such a compound's gap is typically 0.6 to 1.1 eV too narrow, and can close."], "values": {"conductivity_W_per_m_K": 5.7, "conductivity_by_axis_W_per_m_K": {"a": 4.9, "b": 6.9, "c": 5.0}, "principal_conductivities_W_per_m_K": [4.8, 5.4, 6.9], "isotopically_pure_conductivity_W_per_m_K": 5.7, "conductivity_in_100_nm_grains_W_per_m_K": 2.6, "conductivity_by_axis_within_one_100_nm_grain_W_per_m_K": {"a": 2.0, "b": 3.8, "c": 1.9}, "frequency_below_which_heat_is_carried_in_100_nm_grains_cm-1": {"50%": 49, "90%": 172}, "percent_of_heat_by_the_lowest_three_branches_in_100_nm_grains": 73, "lattice_thermal_diffusivity_mm2_per_s": 3.2, "isochoric_heat_capacity_MJ_per_m3_K": 1.8, "heat_carriers": {"median_free_path_nm": 160, "median_speed_km_per_s": 2.6, "median_lifetime_ps": 51, "percent_of_heat_capacity_that_carries_half_the_heat": 0.37}, "frequency_below_which_heat_is_carried_cm-1": {"50%": 32, "90%": 114}, "percent_of_heat_by_frequency_cm-1": {"0 to 20": 19, "20 to 40": 44, "40 to 60": 22, "60 to 80": 4, "80 to 100": 1, "100 to 120": 1, "120 to 140": 2, "140 to 160": 2, "160 to 180": 1, "over 180": 4}, "percent_of_heat_by_branch": {"1": 33, "2": 35, "3": 19, "4": 2, "5": 0, "6": 0, "7 to 18": 10}, "modes_that_carry_the_most_heat": [{"branch": 2, "at": "q = (0, 0, 1/13)", "equivalent_wavevectors": 2, "frequency_cm-1": 15, "speed_km_per_s": 2.8, "lifetime_ps": 550, "percent_of_heat": 4.0}, {"branch": 2, "at": "q = (0, 1/17, 0)", "equivalent_wavevectors": 2, "frequency_cm-1": 17, "speed_km_per_s": 3.3, "lifetime_ps": 240, "percent_of_heat": 2.6}, {"branch": 2, "at": "q = (0, 1/17, 1/13)", "equivalent_wavevectors": 4, "frequency_cm-1": 21, "speed_km_per_s": 3.5, "lifetime_ps": 110, "percent_of_heat": 2.4}, {"branch": 3, "at": "q = (0, 1/17, 0)", "equivalent_wavevectors": 2, "frequency_cm-1": 27, "speed_km_per_s": 5.0, "lifetime_ps": 92, "percent_of_heat": 2.3}, {"branch": 3, "at": "q = (0, 0, 1/13)", "equivalent_wavevectors": 2, "frequency_cm-1": 27, "speed_km_per_s": 5.3, "lifetime_ps": 78, "percent_of_heat": 2.0}, {"branch": 3, "at": "q = (1/5, 0, 0)", "equivalent_wavevectors": 2, "frequency_cm-1": 30, "speed_km_per_s": 5.0, "lifetime_ps": 77, "percent_of_heat": 2.0}, {"branch": 2, "at": "q = (1/5, 0, −1/13)", "equivalent_wavevectors": 2, "frequency_cm-1": 15, "speed_km_per_s": 2.6, "lifetime_ps": 260, "percent_of_heat": 1.8}, {"branch": 1, "at": "q = (1/5, 0, −1/13)", "equivalent_wavevectors": 2, "frequency_cm-1": 13, "speed_km_per_s": 2.3, "lifetime_ps": 320, "percent_of_heat": 1.8}], "heat_capacity_weighted_anharmonic_linewidth_percent_of_frequency": 3.1, "cubic_forces_at_classical_thermal_displacements_percent_of_harmonic": 20, "four_phonon_percent_of_heat_carrying_phonons_scattering": 19, "tunnelling_percent_of_conductivity": 2}, "structure": {"cell": {"a": 12.811, "b": 3.834, "c": 5.531, "beta": 115.36}, "sites": [["Cu", "2a", 0, 0, 0], ["Cd", "2a", 0.331, 0, 0.3161], ["Al", "2a", 0.6573, 0, 0.632], ["S", "2a", 0.1497, 0, 0.8632], ["S", "2a", 0.5083, 0, 0.2315], ["S", "2a", 0.8283, 0, 0.6111]], "relaxed_in": "r²SCAN", "starting_structure": "a calculated one, made by putting other elements into a structure from the Materials Project or the Crystallography Open Database and relaxing it with the learned potential PET-OMat"}, "ground_state": {"method": "r²SCAN", "program": "dft", "energy_above_hull_meV_per_atom": 28, "magnetic_order": "none"}, "notes_on_the_results": {"notes": ["The direction of the lowest principal value lies 27° from a.", "The conductivity would be 24% higher without four-phonon scattering, and unchanged in the relaxation-time approximation.", "Our own correction for the longest sound waves, which phono3py's mesh samples poorly, gives 16% of the conductivity.", "Tunnelling isn't calculated again for the mean values without four-phonon scattering, with one isotope of each element and in grains, but is held at 0.09 W/(m K).", "By the fitted force constants, the lowest optical mode at Γ is 60 cm⁻¹, moving the atoms mostly along b, with 41% of its kinetic energy on Cd, 40% on Cu and 18% on S (13% on S2); and the lowest mode of the waves that double the cell, at the zone-boundary point q = (1, 0, 0), is 41 cm⁻¹, moving the atoms mostly along b, with 71% of its kinetic energy on Cd and 20% on S (13% on S3).", "A separate calculation of its harmonic spectrum, by frozen waves, found no imaginary mode at its own wavevectors."]}, "run_times": {"this_property": ["Drawing of randomly displaced supercells: 2 s on 4 vCPUs (AMD EPYC).", "r²SCAN single point, 240 runs: from 8 s (18 atoms, 18 k-points) to 35 s (30 atoms, 15 k-points) on 4 vCPUs (AMD EPYC), summing to 73 min.", "r²SCAN single point, 8 runs: from 9 s (18 atoms, 48 k-points) to 18 s (30 atoms, 36 k-points) on 16 vCPUs (AMD EPYC), summing to 1.7 min.", "r²SCAN DFPT permittivity and Born charges with their ground state (6 atoms, 200 k-points, 1,372-point k-mesh for the density and further k-points of its own for the field's response): 48 s on 16 vCPUs (AMD EPYC).", "phono3py and FourPhonon, phonon Boltzmann transport with three-phonon scattering and randomly sampled four-phonon processes, after a fit of force constants to given forces (6 atoms, 2,210 three-phonon q-points): 5.9 min on 16 vCPUs (Intel Xeon).", "Together these used 7.1 vCPU-hours."]}}